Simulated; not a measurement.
{"formula": "CaCuAl4", "space_group": "Cmcm", "property": "optical response and colour of a metal", "method": {"name": "r²SCAN", "program": "dft", "known_error": "In our tests on 21 metals, its reflectance near 633 nm missed the measured one by 4 percentage points in the median, but by 19 to 28 in copper, TiN and AuAl₂, and in an earlier test by 38 in VN."}, "notes": ["The spectrum is that of independent particles, without local fields or spin–orbit coupling. The free electrons' damping isn't calculated, but taken as 0.1 eV. The transitions between bands are smeared by 0.1 eV, and their lifetimes, which would smooth peaks and dips, are left out.", "A reflectance is a flat surface's at normal incidence, and the colour is that of its mirror reflection in daylight. They and ε are means over polarisations. The film is free-standing and has that mean ε, and the sunlight is AM1.5G. The sphere is far smaller than the wavelength, and a value for a range is a mean over photon energy.", "The lowest plasmon is taken as the first energy at which ε₁ rises through zero with an ε₂ under 2, or under 5 if that zero is sharp. The strongest peak of energy loss can lie far higher. Over 8 eV ε₁ often grazes zero, so the plasmon can be many eV wide, and another zero could have counted. Its energy hasn't been tested against measurement."], "values": {"unscreened_plasma_energy_of_free_electrons_eV": 4.82, "least_unscreened_plasma_energy_over_polarisations_eV": 3.67, "polarisation_of_plasmon_and_onset": "along a", "lowest_plasmon_eV": 14.32, "interband_onset_eV": null, "reflectance_percent": {"450 nm": 67, "550 nm": 65, "633 nm": 63, "650 nm": 63}, "permittivity_at_633_nm": {"ε1": -3.9, "ε2": 33}, "interband_ε2": {"0.5 eV": 72, "0.75 eV": 53, "1 eV": 39, "1.25 eV": 33, "1.5 eV": 29, "2 eV": 33, "3 eV": 17, "5 eV": 4.4}, "plasmonic_quality_−ε1/ε2_at_633_nm": 0.12, "colour_CIELAB": {"L*": 85, "a*": 0, "b*": -1, "C*": 1}, "sunlight_absorbed_by_an_opaque_piece_percent": 33, "daylight_through_a_10_nm_film_percent": 13, "width_of_hyperbolic_range_eV": 0.0, "absorption_of_a_small_sphere_in_water_um2_per_um3": {"400 to 700 nm": 9.9, "700 to 1350 nm": 4.2}, "mean_interband_ε2_from_800_to_2500_nm": 43}, "structure": {"cell": {"a": 4.09, "b": 15.437, "c": 6.793}, "sites": [["Ca", "4c", 0, 0.3801, 0.25], ["Cu", "4c", 0, 0.7289, 0.25], ["Al", "4a", 0, 0, 0], ["Al", "4c", 0, 0.5734, 0.25], ["Al", "8f", 0, 0.1849, 0.0557]], "relaxed_in": "r²SCAN", "starting_structure": "a calculated one from the Alexandria database"}, "ground_state": {"method": "r²SCAN", "program": "dft", "energy_above_hull_meV_per_atom": 24, "magnetic_order": "none"}, "notes_on_the_results": {"notes": ["The free electrons' plasma energy is 4.82 eV (5.7 along a, 3.7 along b and 4.8 along c). The plasmon is given for light polarised along a, where the crystal conducts best. With the transitions between bands, the lowest plasmon lies at 14.32 eV, where that polarisation's ε₁ rises through zero and ε₂, with the free electrons' part, is 0.25.", "For light polarised along a, the ε₂ of the transitions between bands is already over 1 at 0.3 eV, the lowest energy that is looked at, so no onset is given. A clear window, in which it stays under 1 just above the plasmon, is looked for only where the plasmon lies under 5 eV.", "At 633 nm, by axis, ε is −1.2 + 28i along a, 0.46 + 37i along b and −11 + 34i along c. Depending on the polarisation, it reflects 60% along a, 63% along b and 68% along c, a contrast of 8 points.", "The absorption of a small sphere of it in water has no strong, clear peak between 0.5 and 5 eV, but rises to 89 μm² per μm³ by 5 eV. The sphere's plasmon needs ε₁ near −3.5 and a small ε₂.", "From 1.44 eV to 1.97 eV, ε₁ is negative for one polarisation and positive for another. But to count as hyperbolic it has to be larger in size than ε₂ in both, and no such range is 0.05 eV wide. Within that stretch it comes nearest at 1.80 eV, where ε is −3.2 + 27i along a, 4.4 + 34i along b and −5.3 + 41i along c."]}, "run_times": {"this_property": ["r²SCAN single point with independent-particle optics (12 atoms, 360 k-points, 180-point k-mesh for the optics, 116 bands, k·p interpolation between the k-points): 81 s on 4 vCPUs (AMD EPYC)."]}}